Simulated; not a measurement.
{"formula": "La2B3C2", "space_group": "Cmmm", "property": "orbital make-up of the electronic states", "method": {"name": "r²SCAN, with Löwdin's projections of the states", "program": "our DFT code", "known_error": "In our tests on 61 crystals, our DFT code and VASP agreed within 0.05 eV on a centre and 1 point on a share nine times in ten, but another choice of orbitals often changes a share by 10 to 60% of itself, and typically moves a centre by 0.1 eV, or by 0.3 for an early metal's d and 0.7 for a metal's p."}, "notes": ["Our DFT code projects the states on free atoms' orbitals, made orthogonal by Löwdin's method, and our own script averages over energy, so counts and shares are approximate.", "A shell's centre is the mean energy of the middle 80% of its filled states, over all its element's atoms, and its marks are the means around their 10% and 90% points. Its count includes its share of the bonds, so a formally empty shell has one too.", "Energies are from the Fermi level, and states are counted down to −12 eV, or −17 for La 5d, B 2p and C 2p. A shell may have gaps between its marks, so its centre is a mean and needn't be a level. Weight in a distant band can pull a mark far out, and the centre too.", "Densities of states are of both spins, and are converged to about 5%, except beside narrow peaks and in dips. Those at the Fermi level are averaged over about 0.1 eV, so beside a steep edge they take in its tail.", "The rest of the states lies in shells that aren't named, such as most elements' outer s, or in no orbital, as between the atoms. Most metals' empty p shells aren't projected on, so their neighbours' counts and shares take in part of that weight.", "The d shell of La is wide enough to take in part of the neighbours' states, so its weight in the filled states and at the Fermi level can be too high.", "The f shell of La is empty in the free atom, so its count is mixed in from other states, and its weight in the filled states and at the Fermi level depends much on the projection."], "caution": "The crystal's structure or ground state is in some doubt; see the notes after the results.", "structure": {"cell": {"a": 3.577, "b": 13.728, "c": 4.012}, "sites": [["La", "4i", 0, 0.131, 0], ["B", "2c", 0.5, 0, 0.5], ["B", "4j", 0, 0.2841, 0.5], ["C", "4j", 0, 0.3952, 0.5]], "relaxed_in": "r²SCAN", "starting_structure": "a calculated one, made by putting other elements into a structure from the Materials Project or the Crystallography Open Database and relaxing it with the learned potential PET-OMat"}, "values": {"filled_shells": {"La 5d": {"electrons_per_atom": 1.9, "centre_eV": -2.9, "lower_mark_eV": null, "upper_mark_eV": -0.3}, "La 4f": {"electrons_per_atom": 0.2, "centre_eV": -1.88, "lower_mark_eV": -5.7, "upper_mark_eV": -0.2}, "B 2p": {"electrons_per_atom": 2.3, "centre_eV": -4.41, "lower_mark_eV": null, "upper_mark_eV": -1.1}, "C 2p": {"electrons_per_atom": 3.4, "centre_eV": -4.44, "lower_mark_eV": -9.0, "upper_mark_eV": -1.0}}, "states_at_the_fermi_level_per_eV_per_atom": 0.35, "mean_states_per_eV_per_atom_in_ranges_from_the_fermi_level": {"−1.5 to 0 eV": 0.37, "−0.3 to 0 eV": 0.41, "0 to 0.3 eV": 0.35, "0 to 1.5 eV": 0.24}, "shares_at_the_fermi_level_percent": {"La 5d": 53, "B 2p": 22, "C 2p": 13, "La 4f": 7, "the rest": 6}, "states_at_the_fermi_level_per_eV_per_atom_of_its_element": {"La 5d": 0.64, "La 4f": 0.082, "B 2p": 0.18, "C 2p": 0.16}}, "ground_state": {"method": "r²SCAN", "program": "our DFT code", "energy_above_hull_meV_per_atom": 45, "magnetic_order": "none"}, "notes_on_the_results": {"notes": ["Part of La 5d lies far down, among the s bands, which pull its lower mark down to −10.5 eV, so that isn't given as a value.", "Part of B 2p lies far down, among the s bands, which pull its lower mark down to −11.1 eV, so that isn't given as a value.", "Within 1.5 eV of the Fermi level the density of states, per eV and atom and averaged over about 0.1 eV, is highest (0.49) at −0.30 eV. It stays above half of that from −0.72 to +0.38 eV. Within 1.5 eV of the Fermi level it is lowest (0.10) at +0.70 eV.", "The remaining notes are on the crystal's structure and ground state.", "Another structure of this formula, one from Alexandria in space group P2/m, lies 9 meV per atom below the crystal."]}, "run_times": {"this_property": ["Our DFT code, r²SCAN single point with density of states (7 atoms, 900 k-points, 5,776-point k-mesh for the density of states): 20 s on 16 vCPUs (AMD EPYC)."]}}